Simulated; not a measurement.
{"formula": "Sr8As5Br", "space_group": "I-4", "property": "relaxed structure and formation energy", "method": {"name": "r²SCAN+rVV10", "program": "dft", "known_error": "On compounds with a large volume per atom in our tests, it missed measured formation enthalpies by 0.06 eV per atom and volumes by 1.7% on average. Its competing phases and elements may have used any of our builds. Put on one zero, their energies agreed within 0.13 meV per atom in nine of ten, but about one magnetic run in fifty ended in another state."}, "notes": ["A learned potential took the relaxation's first steps, and DFT finished it. No distortion of lower symmetry was looked for, except any that an order of spins or orbitals brings, so the crystal may be unstable against one.", "The hull is built from a list of measured and predicted phases of these elements, in the same method. Most of those were relaxed by a learned potential and then loosely by DFT, which in a few left the potential's cell as it was.", "A label such as Sr1 counts that element's sites, in the structure's order.", "Our list of phases has no other structure of this formula, so none was compared.", "The gap in r²SCAN+rVV10 is typically 20 to 30% too narrow, by our tests."], "structure": {"cell": {"a": 9.457, "c": 9.433}, "sites": [["Sr", "8g", 0.0702, 0.3109, 0.9312], ["Sr", "8g", 0.0726, 0.17, 0.3067], ["As", "2a", 0, 0, 0], ["As", "8g", 0.1323, 0.2484, 0.6194], ["Br", "2c", 0, 0.5, 0.25]], "relaxed_in": "r²SCAN+rVV10", "before_relaxation": {"source": "a calculated one, made by putting other elements into a structure from the Materials Project or the Crystallography Open Database and relaxing it with the learned potential PET-OMat", "space_group": "I-4", "cell": {"a": 9.581, "c": 9.548}, "sites": [["Sr", "8g", 0.0671, 0.3078, 0.9289], ["Sr", "8g", 0.0721, 0.1714, 0.3099], ["As", "2a", 0, 0, 0], ["As", "8g", 0.1343, 0.2469, 0.6204], ["Br", "2c", 0, 0.5, 0.25]]}}, "values": {"formation_energy_eV_per_atom": -1.519, "energy_above_hull_meV_per_atom": 0, "cohesive_energy_eV_per_atom": 3.83, "band_gap_eV": 1.67, "gap_is_direct": true, "least_direct_gap_eV": 1.67, "density_g_per_cm3": 4.55, "volume_Å3_per_atom": 30.13, "magnetic_order": "none", "dimensions_of_bonding": 3, "is_polar": false, "nearest_neighbours_Å": {"Sr–As": 3.06, "Sr–Br": 3.24}, "neighbours": {"Sr1": "5 As at 3.06 to 3.52 Å and 1 Br at 3.56 Å [SrAs₅Br octahedron, uneven bonds, angles 77 to 108°]", "Sr2": "5 As at 3.09 to 3.39 Å and 1 Br at 3.24 Å [SrAs₅Br octahedron, angles 80 to 110°]", "As1": "8 Sr (4 at 3.08 and 4 at 3.38 Å)", "As2": "8 Sr at 3.06 to 3.52 Å", "Br": "8 Sr (4 at 3.24 and 4 at 3.56 Å)"}, "shortest_distances_of_other_pairs_Å": {"Sr–Sr": 3.5}, "lowest_mixture_of_other_formulas": [{"formula": "Sr3As2", "space_group": "Pnma", "share_of_atoms": 0.714, "formation_energy_eV_per_atom": -1.357, "structure_is_by_analogy": true}, {"formula": "Sr2AsBr", "space_group": "R-3m", "share_of_atoms": 0.286, "formation_energy_eV_per_atom": -1.848, "structure_is_from": "Alexandria"}], "energy_above_that_mixture_meV_per_atom": -22}, "notes_on_the_results": {"notes": ["Through its 5 As and 1 Br, each Sr shares faces with 5 Sr, edges with 6 Sr, and corners with 15 Sr (Sr–As/Br–Sr 127 to 163°).", "The formation energy is relative to fcc Sr (ferromagnetic in r²SCAN+rVV10, unlike the real metal; the moments lower that metal by about 8 meV per Sr atom), grey As and solid Br₂.", "The relaxed crystal is itself among the listed phases, one from Alexandria.", "No moments survive from a start with parallel spins.", "The band gap is direct, at Γ."]}, "run_times": {"relaxation_and_ground_state": ["The learned potential PET-MAD, first guess at the structure, which DFT may not use (14 atoms): 14 s on 4 vCPUs (AMD EPYC).", "r²SCAN+rVV10 single point, 2 runs (14 atoms): 6 s (96 k-points) and 7 s (3×3×3 k-mesh, spin-polarised) on 16 vCPUs (AMD EPYC).", "r²SCAN+rVV10 relaxation (14 atoms, 3×3×3 k-mesh, 4 steps): 17 s on 4 vCPUs (Intel Xeon Platinum 8488C).", "r²SCAN+rVV10 single point with band energies, 2 runs (14 atoms, 3×3×3 k-mesh): 16 s (bands at 3 k-points) and 36 s (bands at 34 k-points) on 4 vCPUs (Intel Xeon 6975P-C).", "Together these used 9.0 vCPU-minutes."]}}